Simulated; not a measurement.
{"formula": "LaY5Ag4", "space_group": "P4/mmm", "property": "optical response and colour of a metal", "method": {"name": "r²SCAN", "program": "dft", "known_error": "In our tests on 21 metals, its reflectance near 633 nm missed the measured one by 4 percentage points in the median, but by 19 to 28 in copper, TiN and AuAl₂, and in an earlier test by 38 in VN."}, "notes": ["The spectrum is that of independent particles, without local fields or spin–orbit coupling. The free electrons' damping isn't calculated, but taken as 0.1 eV. The transitions between bands are smeared by 0.1 eV, and their lifetimes, which would smooth peaks and dips, are left out.", "A reflectance is a flat surface's at normal incidence, and the colour is that of its mirror reflection in daylight. They and ε are means over polarisations. The film is free-standing and has that mean ε, and the sunlight is AM1.5G. The sphere is far smaller than the wavelength, and a value for a range is a mean over photon energy.", "r²SCAN puts the filled d bands of Ag too high, so any transitions from them begin too low, in a true metal by some tenths of an eV. r²SCAN misplaces the f levels of La, so the transitions from or to them are unreliable.", "The lowest plasmon is taken as the first energy at which ε₁ rises through zero with an ε₂ under 2, or under 5 if that zero is sharp. The strongest peak of energy loss can lie far higher. Over 8 eV ε₁ often grazes zero, so the plasmon can be many eV wide, and another zero could have counted. Its energy hasn't been tested against measurement."], "values": {"unscreened_plasma_energy_of_free_electrons_eV": 3.75, "least_unscreened_plasma_energy_over_polarisations_eV": 2.69, "polarisation_of_plasmon_and_onset": "across c", "lowest_plasmon_eV": 11.29, "interband_onset_eV": null, "reflectance_percent": {"450 nm": 47, "550 nm": 55, "633 nm": 58, "650 nm": 59}, "permittivity_at_633_nm": {"ε1": -6.3, "ε2": 11}, "interband_ε2": {"0.5 eV": 83, "0.75 eV": 59, "1 eV": 29, "1.25 eV": 19, "1.5 eV": 14, "2 eV": 11, "3 eV": 6.1, "5 eV": 4.2}, "plasmonic_quality_−ε1/ε2_at_633_nm": 0.58, "colour_CIELAB": {"L*": 79, "a*": 0, "b*": 8, "C*": 8}, "sunlight_absorbed_by_an_opaque_piece_percent": 37, "daylight_through_a_10_nm_film_percent": 40, "width_of_hyperbolic_range_eV": 0.0, "absorption_of_a_small_sphere_in_water_um2_per_um3": {"400 to 700 nm": 31, "700 to 1350 nm": 6.4}, "mean_interband_ε2_from_800_to_2500_nm": 38}, "structure": {"cell": {"a": 3.623, "c": 19.961}, "sites": [["La", "1a", 0, 0, 0], ["Y", "1d", 0.5, 0.5, 0.5], ["Y", "2h", 0.5, 0.5, 0.1373], ["Y", "2h", 0.5, 0.5, 0.3179], ["Ag", "2g", 0, 0, 0.2264], ["Ag", "2g", 0, 0, 0.41]], "relaxed_in": "r²SCAN", "starting_structure": "a calculated one from the Alexandria database"}, "ground_state": {"method": "r²SCAN", "program": "dft", "energy_above_hull_meV_per_atom": 19, "magnetic_order": "none"}, "notes_on_the_results": {"notes": ["The free electrons' plasma energy is 3.75 eV (4.2 across c and 2.7 along c). The plasmon is given for light polarised across c, where the crystal conducts best. That polarisation's ε₁ first rises through zero at 3.29 eV, but with an ε₂ of 5.5 that is too damped to count as a plasmon. The lowest zero that is sharp, or has little loss, is the plasmon at 11.29 eV.", "Up to 8 eV, the mean ε₂ of the transitions between bands has local peaks of 7.0 at 4.2 eV and 6.0 at 5.9 eV. For light polarised across c, the ε₂ of the transitions between bands is already over 1 at 0.3 eV, the lowest energy that is looked at, so no onset is given. A clear window, in which it stays under 1 just above the plasmon, is looked for only where the plasmon lies under 5 eV.", "At 633 nm, depending on the polarisation, it reflects 56% across c and 63% along c, a contrast of 8 points by the unrounded values.", "Between 0.5 and 5 eV, a small sphere of it in water absorbs with its most prominent peak at 4.91 eV, where its cross-section for each volume is 90 μm² per μm³ and ε is −1.3 + 4.3i for the polarisation that absorbs most. The sphere's plasmon needs ε₁ near −3.5 and a small ε₂.", "From 3.29 eV to 3.49 eV, ε₁ is negative for one polarisation and positive for another, and that is the widest of several such stretches. But to count as hyperbolic it has to be larger in size than ε₂ in both, and no such range is 0.05 eV wide. Within that stretch it comes nearest at 3.40 eV, where ε is 0.64 + 5.8i across c and −0.62 + 5.5i along c."]}, "run_times": {"this_property": ["r²SCAN single point with independent-particle optics (10 atoms, 288 k-points, 186 bands, k·p interpolation between the k-points): 2.2 min on 4 vCPUs (AMD EPYC)."]}}